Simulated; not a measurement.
{"formula": "Ca2Pd3Au3", "space_group": "Pmmm", "property": "relaxed structure and formation energy", "method": {"name": "r²SCAN", "program": "dft", "known_error": "On alloys and other crystals with few anions or none in our tests, it missed measured formation enthalpies by 0.05 eV per atom and volumes by 1.5% on average. Its competing phases and elements may have used any of our builds. Put on one zero, their energies agreed within 0.13 meV per atom in nine of ten, but about one magnetic run in fifty ended in another state."}, "notes": ["A learned potential took the relaxation's first steps, and DFT finished it. No distortion of lower symmetry was looked for, except any that an order of spins or orbitals brings, so the crystal may be unstable against one.", "The values with spin–orbit coupling rest on a further run, with no atom moved. All the others leave it out.", "The hull is built from a list of measured and predicted phases of these elements, in the same method. Most of those were relaxed by a learned potential and then loosely by DFT, which in a few left the potential's cell as it was.", "In our tests the cohesive energies of 22 transition metals missed by 0.4 eV per atom on average, and a compound carries its elements' errors in proportion.", "The states at the Fermi level are averaged over about 0.1 eV.", "A label such as Pd1 counts that element's sites, in the structure's order.", "The formation energy is relative to fcc Ca, fcc Pd (ferromagnetic in r²SCAN, unlike the real metal; the moments lower that metal by about 10 meV per Pd atom) and fcc Au.", "Our list of phases has no other structure of this formula, so none was compared."], "structure": {"cell": {"a": 4.167, "b": 4.245, "c": 8.115}, "sites": [["Ca", "2q", 0, 0, 0.2432], ["Pd", "1b", 0.5, 0, 0], ["Pd", "1d", 0.5, 0, 0.5], ["Pd", "1e", 0, 0.5, 0], ["Au", "1g", 0, 0.5, 0.5], ["Au", "2t", 0.5, 0.5, 0.2441]], "relaxed_in": "r²SCAN", "before_relaxation": {"source": "a calculated one from the Alexandria database", "space_group": "Pmmm", "cell": {"a": 4.207, "b": 4.283, "c": 8.205}, "sites": [["Ca", "2q", 0, 0, 0.2431], ["Pd", "1b", 0.5, 0, 0], ["Pd", "1d", 0.5, 0, 0.5], ["Pd", "1e", 0, 0.5, 0], ["Au", "1g", 0, 0.5, 0.5], ["Au", "2t", 0.5, 0.5, 0.2441]]}}, "values": {"formation_energy_eV_per_atom": -0.647, "energy_above_hull_meV_per_atom": 8, "cohesive_energy_eV_per_atom": 3.99, "band_gap_eV": 0.0, "states_at_fermi_level_per_eV_per_atom": 0.16, "unenhanced_sommerfeld_coefficient_mJ_per_K2_per_mol_of_atoms": 0.38, "density_g_per_cm3": 11.46, "volume_Å3_per_atom": 17.94, "magnetic_order": "none", "formation_energy_with_spin_orbit_eV_per_atom": -0.647, "band_gap_with_spin_orbit_eV": 0.0, "states_at_fermi_level_with_spin_orbit_per_eV_per_atom": 0.17, "dimensions_of_bonding": 3, "is_polar": false, "nearest_neighbours_Å": {"Ca–Pd": 2.87, "Pd–Au": 2.87, "Au–Au": 2.94}, "neighbours": {"Ca": "6 Pd (2 at 2.87, 2 at 2.90 and 2 at 2.95 Å) and 6 Au at 2.97 Å [cuboctahedron]", "Pd1": "4 Ca at 2.87 Å, 4 Au at 2.90 Å and 4 Pd at 2.97 Å [cuboctahedron]", "Pd2": "4 Ca at 2.95 Å and 8 Au at 2.97 Å [cuboctahedron]", "Pd3": "4 Au at 2.87 Å, 4 Ca at 2.90 Å and 4 Pd at 2.97 Å [cuboctahedron]", "Au1": "4 Au at 2.94 Å, 4 Pd at 2.97 Å and 4 Ca at 2.97 Å [cuboctahedron]", "Au2": "6 Pd (2 at 2.87, 2 at 2.90 and 2 at 2.97 Å), 2 Au at 2.94 Å and 4 Ca at 2.97 Å [cuboctahedron]"}, "shortest_distances_of_other_pairs_Å": {"Ca–Ca": 3.95}, "lowest_mixture_of_other_formulas": [{"formula": "Ca2Pd3Au4", "space_group": "Fmmm", "share_of_atoms": 0.75, "formation_energy_eV_per_atom": -0.624, "structure_is_from": "Alexandria"}, {"formula": "Ca2Pd3Au", "space_group": "R-3m", "share_of_atoms": 0.25, "formation_energy_eV_per_atom": -0.747, "structure_is_from": "Alexandria"}], "energy_above_that_mixture_meV_per_atom": 8}, "notes_on_the_results": {"notes": ["The relaxed crystal is itself among the listed phases, one from Alexandria.", "No lower state came from starting with parallel spins."]}, "run_times": {"relaxation_and_ground_state": ["The learned potential PET-MAD, first guess at the structure, which DFT may not use (8 atoms): 14 s on 4 vCPUs (AMD EPYC).", "r²SCAN single point, 5 runs (8 atoms): from 9 s (216 k-points, light settings) to 22 s (630 k-points) on 4 vCPUs (AMD EPYC), summing to 75 s.", "r²SCAN relaxation (8 atoms, 280 k-points, 5 steps): 12 s on 16 vCPUs (AMD EPYC).", "r²SCAN single point with band energies (8 atoms, 320 k-points, bands at 282 k-points): 10 s on 16 vCPUs (AMD EPYC).", "r²SCAN single point with density of states (8 atoms, 128 k-points, 1,024-point k-mesh for the density of states): 23 s on 4 vCPUs (AMD EPYC).", "r²SCAN+SOC single point with density of states (8 atoms, 128 k-points, 1,024-point k-mesh for the density of states): 30 s on 16 vCPUs (AMD EPYC).", "Together these used 21 vCPU-minutes."]}}